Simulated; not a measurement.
{"material": "amorphous Si₄₄Se₅₆", "family": "infrared chalcogenide glasses", "design": {"base": "Se", "second": "Si", "second_percent": 44, "third": null, "third_percent": 0, "fourth": null, "fourth_percent": 0}, "nominal_atomic_percent": {"Se": 56.0, "Si": 44.0}, "method": "One cell of this glass, which learned potentials quenched from the melt and DFT then relaxed. One cell's values scatter about the glass's. The melts were cooled under a load, which was chosen to bring six trial glasses near their measured densities. So fast a quench leaves more disorder than a real glass has, and the composition may really crystallise or unmix. VASP then calculated the cells in r²SCAN+rVV10 at one k-point, without spin. A cell counts as relaxed if no force is over 0.15 eV/Å. A learned potential proposes how the ions follow a strain or a field, and directions in which it slides are pinned. That can leave one cell's modulus a fifth too high. The moduli are Voigt's averages, an upper bound. Neighbours are counted within 0.4 Å of the sum of their covalent radii but not across four-membered rings, and their means are over the atoms. The mean bond length averages each kind of bond's median. The formation energy is from the elements' crystals and molecules, whose runs had their own cutoff and k-meshes, with no correction. The electrons' responses are plain r²SCAN's. The spectrum is of independent electrons on a finer mesh, with the empty bands raised by HSE06's shift. Tauc's line is fitted where α is 100,000 to 400,000 per cm. The index is at 1550 nm, from that spectrum alone. The index leaves out the defects' absorption, below the Tauc gap or under 0.25 eV in r²SCAN. A nearly gapless cell's index can be a fifth from the others'.", "check_against_measurements": {"summary": "Against measurements on chalcogenide films and glasses, this method's mean error, and its root-mean-square error in a change, were: density 3% low and 4% (32 cases, and 1 with no value); Young's modulus 14% low and 20% (32 cases); index 7% high and 11% (18 cases); dielectric constant κ 4% high and 24% (8 cases, and 2 with no value); Tauc gap 22% low and 29% (27 cases). Over amorphous materials of all sorts, they were 1% high and 2% for 50 bond lengths, and 1% high and 13% for 53 coordination numbers. Between like materials the Tauc gap did no better than predicting no change. There were too few cases to judge dielectric constant κ. No formation energy or thermal conductivity was compared.", "properties": {"density": {"bar": "met", "least_change_taken_as_resolved": "10%"}, "Young's modulus": {"bar": "missed, with an error in a change of 20%, against a bar of 13% and 44% for predicting no change", "least_change_taken_as_resolved": "22%"}, "refractive index": {"bar": "missed, with an error in a change of 11%, against a bar of 3.5% and 22% for predicting no change", "least_change_taken_as_resolved": "13%"}, "mean bond length": {"bar": "missed, with an error in a change of 2.7% among films, against a bar of 2% and 22% for predicting no change", "least_change_taken_as_resolved": "4%"}, "mean coordination number": {"bar": "missed, with an error in a change of 13% (15% among films), against a bar of 10% and 69% for predicting no change", "least_change_taken_as_resolved": "17%"}}, "failed": {"Tauc gap, between like materials": "an error in a change of 29%, against a bar of 9% and 24% for predicting no change"}}, "atoms_in_the_cell": {"Se": 56, "Si": 44}, "density_g_per_cm3": 3.341, "youngs_modulus_gpa": 31.768, "mean_coordination": 2.9, "mean_bond_length_angstrom": 2.313, "formation_energy_ev_per_atom": -0.29, "static_dielectric_constant": 7.44, "refractive_index": 2.412, "tauc_gap_ev": 2.046, "bulk_modulus_gpa": 19.996, "shear_modulus_gpa": 12.859, "electronic_dielectric_constant": 5.742, "hse06_gap_between_levels_at_gamma_ev": 1.843, "failures": [], "structure_from_the_learned_potential": {"cubic_cell_side_angstrom": 14.084, "positions_angstrom": {"Se": [[4.939, 1.411, 11.105], [7.776, 2.264, 5.976], [8.789, 1.738, 11.14], [5.257, 4.002, 3.897], [6.538, 5.979, 6.653], [13.633, 4.147, 12.956], [10.009, 7.004, 11.101], [2.242, 4.489, 6.596], [2.891, 7.701, 11.8], [8.058, 12.755, 11.986], [6.657, 13.775, 8.544], [12.353, 2.037, 9.647], [4.777, 11.054, 10.787], [6.205, 11.498, 4.547], [6.61, 9.74, 8.101], [12.766, 5.418, 7.694], [12.129, 8.593, 4.055], [4.251, 8.153, 4.747], [13.263, 8.4, 11.756], [5.792, 6.718, 1.197], [1.833, 10.99, 12.988], [3.459, 10.507, 2.041], [2.003, 3.055, 2.901], [6.92, 5.047, 10.056], [10.13, 11.251, 2.438], [4.498, 2.501, 0.686], [0.558, 0.043, 4.798], [4.831, 2.952, 7.659], [0.723, 8.007, 6.481], [7.132, 10.255, 0.589], [12.03, 9.895, 9.0], [9.543, 7.489, 7.528], [11.513, 1.918, 5.926], [13.725, 12.958, 11.017], [11.518, 6.158, 1.049], [9.94, 4.131, 8.615], [1.833, 1.197, 12.725], [9.535, 0.149, 3.825], [4.145, 0.465, 4.791], [2.837, 4.349, 10.732], [12.451, 11.234, 13.688], [9.614, 10.798, 5.83], [7.972, 0.797, 0.614], [9.975, 5.032, 5.31], [10.22, 13.099, 8.889], [2.766, 10.942, 7.196], [3.669, 7.48, 8.316], [12.513, 2.32, 2.246], [13.66, 5.53, 4.022], [7.581, 4.079, 13.218], [2.034, 13.688, 1.666], [6.258, 7.778, 11.549], [1.942, 1.092, 8.814], [13.457, 12.968, 7.55], [0.336, 8.457, 1.288], [4.884, 12.936, 13.629]], "Si": [[5.559, 13.406, 3.378], [9.414, 6.01, 2.007], [10.746, 2.126, 3.713], [0.024, 9.661, 13.458], [7.504, 0.717, 2.869], [10.922, 9.938, 0.731], [2.802, 2.138, 10.908], [8.643, 10.654, 11.35], [1.603, 10.239, 9.131], [6.704, 8.605, 2.159], [6.789, 2.727, 0.765], [6.825, 1.881, 8.004], [1.439, 7.943, 8.777], [8.086, 3.139, 9.507], [10.012, 10.869, 9.41], [2.266, 0.867, 3.533], [0.354, 5.677, 6.152], [5.124, 9.841, 3.404], [6.628, 9.73, 10.453], [3.096, 8.79, 6.567], [9.299, 4.029, 3.34], [13.722, 3.862, 9.145], [2.809, 9.928, 11.182], [8.902, 5.956, 9.427], [0.907, 2.844, 7.517], [8.842, 9.735, 7.707], [8.562, 7.799, 3.415], [8.41, 6.623, 5.516], [7.157, 3.057, 3.031], [14.0, 3.267, 3.727], [12.184, 8.217, 1.775], [4.071, 0.927, 13.183], [8.965, 9.551, 13.44], [13.668, 11.465, 9.266], [10.055, 9.538, 3.935], [6.119, 3.833, 5.969], [0.527, 4.764, 11.164], [13.784, 0.314, 9.283], [4.077, 12.684, 1.656], [8.407, 13.846, 10.054], [8.291, 7.495, 12.603], [13.773, 1.982, 5.637], [0.849, 7.077, 10.912], [7.797, 6.025, 0.28]]}}, "structure_relaxed_by_dft": {"cubic_cell_side_angstrom": 14.115, "positions_angstrom": {"Se": [[5.01, 1.53, 11.201], [7.854, 2.456, 6.05], [8.815, 1.484, 11.16], [5.279, 4.211, 4.083], [6.58, 6.201, 6.884], [13.702, 4.273, 12.98], [10.103, 5.953, 11.917], [2.25, 4.461, 6.555], [2.889, 7.665, 11.722], [8.026, 12.505, 11.843], [6.59, 13.755, 8.487], [12.506, 2.01, 9.727], [4.974, 10.874, 10.974], [6.279, 11.692, 4.512], [6.627, 9.611, 8.021], [12.828, 5.468, 7.76], [12.199, 8.777, 3.862], [4.411, 8.24, 4.7], [13.288, 8.491, 11.541], [5.67, 6.857, 1.312], [1.904, 10.923, 12.955], [3.495, 10.65, 2.092], [1.848, 3.128, 2.816], [6.974, 4.784, 10.112], [10.122, 11.317, 2.223], [4.425, 2.423, 0.865], [0.444, 0.099, 4.695], [4.909, 3.01, 7.74], [0.778, 8.048, 6.41], [7.14, 10.206, 0.326], [12.153, 9.934, 8.725], [9.707, 7.689, 9.066], [11.529, 2.02, 6.092], [13.869, 12.942, 10.963], [11.411, 6.164, 1.115], [10.025, 3.994, 8.719], [1.854, 1.276, 12.69], [9.488, 0.28, 3.933], [4.05, 0.623, 4.751], [2.849, 4.422, 10.677], [12.514, 11.244, 13.582], [9.661, 10.644, 5.748], [7.932, 0.904, 0.717], [9.881, 5.481, 5.535], [10.164, 12.973, 8.735], [2.865, 10.949, 7.177], [3.679, 7.407, 8.236], [12.312, 2.481, 2.363], [13.608, 5.621, 4.079], [7.228, 4.182, 13.316], [2.009, 13.757, 1.614], [6.445, 7.516, 11.494], [2.043, 1.14, 8.766], [13.566, 13.049, 7.511], [0.287, 8.32, 1.041], [4.865, 13.004, 13.626]], "Si": [[5.523, 13.584, 3.403], [9.32, 6.054, 2.112], [10.643, 2.316, 3.944], [0.026, 9.645, 13.313], [7.47, 0.862, 2.977], [10.937, 9.978, 0.551], [2.869, 2.211, 10.891], [8.755, 10.453, 11.117], [1.676, 10.261, 9.086], [6.752, 8.739, 2.082], [6.7, 2.815, 0.893], [6.856, 1.827, 8.014], [1.483, 7.978, 8.702], [8.187, 2.941, 9.556], [9.95, 10.662, 9.01], [2.167, 0.948, 3.466], [0.369, 5.715, 6.18], [5.22, 9.997, 3.389], [6.748, 9.474, 10.34], [3.198, 8.798, 6.516], [9.227, 4.265, 3.664], [13.788, 3.871, 9.162], [2.903, 9.904, 11.12], [9.066, 5.671, 9.9], [0.912, 2.85, 7.516], [8.807, 9.068, 7.334], [8.516, 7.891, 3.392], [8.317, 7.193, 5.697], [7.112, 3.208, 3.162], [13.917, 3.364, 3.758], [12.178, 8.26, 1.635], [4.078, 0.983, 13.238], [9.04, 9.461, 13.272], [13.749, 11.481, 9.166], [10.069, 9.617, 3.776], [6.214, 4.075, 6.15], [0.541, 4.81, 11.15], [13.931, 0.307, 9.274], [4.09, 12.817, 1.648], [8.399, 13.689, 9.969], [8.407, 7.298, 12.739], [13.763, 2.026, 5.645], [0.843, 7.113, 10.807], [7.646, 6.048, 0.439]]}}, "run_times": ["melt and quench on a learned NEP in LAMMPS, and an anneal on PET-MAD-S 1.6, 6 runs (100 atoms): 1,025 to 1,618 s each on 4 vCPUs (AMD EPYC).", "r²SCAN+rVV10 relaxation in VASP, 6 runs (100 atoms): 520 to 2,048 s each on 16 vCPUs (AMD EPYC, Intel Xeon).", "r²SCAN response to a field in VASP, 4 runs (100 atoms): 1,579 to 2,584 s each on 16 vCPUs (AMD EPYC, Intel Xeon).", "r²SCAN+rVV10 force constants in VASP, 4 runs (100 atoms): 513 to 902 s each on 16 vCPUs (AMD EPYC, Intel Xeon).", "r²SCAN+rVV10 elastic constants in VASP, 6 runs (100 atoms): 1,045 to 1,796 s each on 16 vCPUs (AMD EPYC, Intel Xeon).", "HSE06 levels in VASP, 4 runs (100 atoms): 82 to 238 s each on 16 vCPUs (AMD EPYC, Intel Xeon).", "r²SCAN optical spectrum in VASP, 4 runs (100 atoms): 443 to 926 s each on 16 vCPUs (AMD EPYC, Intel Xeon)."]}